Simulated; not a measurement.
{"formula": "C23H16S", "space_group": "P-1", "property": "refractive index and optical absorption", "method": {"name": "r²SCAN+rVV10 by independent particles, moved to HSE06's gap, without excitons, local fields, phonons or spin–orbit coupling", "program": "dft", "known_error": "In our tests on three crystals of molecules or rare-gas atoms the refractive index was 6 to 9% too high, partly because their relaxed cells are denser than the measured ones."}, "notes": ["Local fields, which are strong in a molecule or a molecular ion, would lower the index most along its bonds, and can halve the birefringence.", "The onsets rest on HSE06's gap, which is too narrow in such crystals, and leave out excitons, which lower a real edge and so take back much of that error, or reverse it. In our two tests, that gap lay 0.3 and 0.4 eV above the measured edge of absorption.", "Coordinates of k are in the reciprocal axes of the conventional cell.", "The remaining notes are on the crystal's structure and ground state.", "In a crystal of molecules, the gap in r²SCAN+rVV10 was typically 35 to 45% narrower than by G₀W₀ in our tests."], "structure": {"cell": {"a": 6.245, "b": 10.609, "c": 12.742, "alpha": 108.92, "beta": 101.66, "gamma": 93.18}, "sites": [["C", "2i", 0.0151, 0.0686, 0.2928], ["C", "2i", 0.0354, 0.7254, 0.4117], ["C", "2i", 0.0564, 0.1271, 0.4108], ["C", "2i", 0.0882, 0.7914, 0.5375], ["C", "2i", 0.0873, 0.4027, 0.83], ["C", "2i", 0.1056, 0.6897, 0.2203], ["C", "2i", 0.1537, 0.3656, 0.6426], ["C", "2i", 0.1699, 0.7539, 0.342], ["C", "2i", 0.1714, 0.9099, 0.7772], ["C", "2i", 0.1763, 0.3289, 0.1702], ["C", "2i", 0.2138, 0.9702, 0.9046], ["C", "2i", 0.2169, 0.4313, 0.763], ["C", "2i", 0.2407, 0.7201, 0.1525], ["C", "2i", 0.2771, 0.7718, 0.6077], ["C", "2i", 0.2655, 0.3233, 0.077], ["C", "2i", 0.2874, 0.4073, 0.2803], ["C", "2i", 0.3173, 0.8298, 0.7255], ["C", "2i", 0.3674, 0.8448, 0.3887], ["C", "2i", 0.4204, 0.5212, 0.7978], ["C", "2i", 0.4323, 0.8074, 0.201], ["C", "2i", 0.4658, 0.3983, 0.0924], ["C", "2i", 0.4962, 0.8704, 0.3206], ["C", "2i", 0.4898, 0.4805, 0.2955], ["H", "2i", 0.0174, 0.273, 0.1575], ["H", "2i", 0.0733, 1.0175, 0.9305], ["H", "2i", 0.1306, 0.006, 0.2551], ["H", "2i", 0.1319, 0.4514, 0.9219], ["H", "2i", 0.2025, 0.1093, 0.4637], ["H", "2i", 0.1764, 0.2613, -0.0083], ["H", "2i", 0.1888, 0.6713, 0.0606], ["H", "2i", 0.2156, 0.412, 0.3519], ["H", "2i", 0.246, 0.8944, 0.9451], ["H", "2i", 0.3587, 0.0465, 0.9403], ["H", "2i", 0.3922, 0.7096, 0.5695], ["H", "2i", 0.3514, 0.0611, 0.6421], ["H", "2i", 0.4173, 0.8932, 0.4804], ["H", "2i", 0.4641, 0.8119, 0.7782], ["H", "2i", 0.4686, 0.604, 0.9807], ["H", "2i", 0.4634, 0.1722, 0.8515], ["S", "2i", 0.3425, 0.4153, 0.5746]], "relaxed_in": "r²SCAN+rVV10", "starting_structure": "a measured one from the Crystallography Open Database"}, "values": {"refractive_index_at_long_wavelengths": 1.97, "electronic_permittivity": 3.87, "refractive_index_at_589_nm": 2.08, "refractive_index_at_589_nm_by_polarisation": {"at 27° from b": 1.66, "nearly perpendicular to the ab plane": 2.17, "at 30° from a": 2.36}, "birefringence_at_long_wavelengths": 0.546, "birefringence_at_589_nm": 0.695, "abbe_number": 9.2, "onset_of_direct_absorption_at_1_per_μm_eV": 3.04, "onset_above_band_gap_eV": 0.0, "onset_of_direct_absorption_at_10_per_μm_eV": 3.17, "direct_absorption_at_589_nm_per_μm": 0, "efficiency_of_an_ideal_solar_cell_0.5_μm_thick_by_direct_absorption_percent": 4.1}, "ground_state": {"method": "r²SCAN+rVV10", "program": "dft", "energy_above_hull_meV_per_atom": 141, "magnetic_order": "none"}, "notes_on_the_results": {"notes": ["Every transition is moved up by 0.59 eV, which makes the least direct gap 3.04 eV, as in HSE06. That is also its band gap.", "The transition across r²SCAN+rVV10's least direct gap, at a point near k = (0.03, −0.42, 0.5), is weak: its Kane energy 2|p|²/m is 0.44 eV, as a mean over polarisations. That is summed over the 2 transitions within about 0.03 eV of the lowest. The first transition at that point whose mean Kane energy is 1 eV or more lies 0.52 eV higher.", "Some polarisation reaches 1 per μm at 3.04 eV, and at 4.03 eV all of them do, a spread of 0.99 eV. The first polarisation lies at 18° from c and the last at 29° from c, 47° apart.", "Up to 10 eV, the mean ε₂, smoothed by 0.1 eV, has peaks of 6.6 at 4.1 eV, 4.2 at 5.7 eV, 1.3 at 7.5 eV and 1.2 at 8.1 eV.", "Sunlight (AM1.5G) offers 1.6 mA/cm² above the band gap of 3.04 eV, of which a film 500 nm thick on a mirror, with no reflection at its front, absorbs 1.6. With only the radiative loss of a perfect absorber with that gap, a film's efficiency would be 4.1%.", "The remaining notes are on the crystal's structure and ground state.", "Its volume ends 7% smaller than in the measured structure from which it began. The calculation leaves out thermal and zero-point expansion."]}, "run_times": {"this_property": ["HSE06 single point with band energies (80 atoms, 12 k-points, bands at 7 k-points): 60 s on 32 vCPUs (Intel Xeon).", "r²SCAN+rVV10 single point with independent-particle optics (80 atoms, 24 k-points, 12-point k-mesh for the optics, 304 bands, k·p interpolation between the k-points): 2.3 min on 16 vCPUs (Intel Xeon).", "r²SCAN+rVV10 single point with independent-particle optics (80 atoms, 24 k-points, 1 k-point for the optics, 103 empty bands): 84 s on 16 vCPUs (Intel Xeon).", "Together these used 91 vCPU-minutes."]}}